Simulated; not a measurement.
{"formula": "LaSbOSe2", "space_group": "P4/nmm", "property": "one free layer's structure and bands, and the energy to peel it off the crystal", "method": {"name": "r²SCAN+rVV10", "program": "dft", "known_error": "In our tests its exfoliation energies lay within the wide scatter of measurements for three crystals and 35% under the one measurement for a fourth, the gaps of 11 monolayers were on average a fifth narrower than tunnelling spectra give on a substrate (which itself narrows them), and the ionisation energies of three dichalcogenides were within 0.15 eV of the usual values on a substrate, so that with the narrow gaps their affinities came out 0.4 to 0.6 eV too large, while wide-gap BN's ionisation energy was 1.5 eV too small."}, "notes": ["The layer's other figures leave out spin–orbit coupling.", "The layer was relaxed with about 14 Å of vacuum between its images, keeping its symmetry, and wasn't tested for distortions or unstable vibrations. Its cell is converged to about 0.3% by its stress, with any steps made between relaxations in fixed cells.", "The space group and the ground state are the bulk crystal's, as are the sizes of the errors in the later notes, though their warnings about the method hold for the layer too.", "The remaining notes are on the crystal's structure and ground state.", "The ground state's two gaps alone don't show whether spin–orbit coupling has inverted the bands."], "caution": "Some of these results are doubtful; see the notes after them.", "values": {"exfoliation_energy_meV_per_Å2": 30.3, "exfoliation_energy_meV_per_atom": 50, "layer_band_gap_eV": 0.13, "layer_gap_is_direct": true, "layer_valence_top_at": "X", "layer_conduction_bottom_at": "X", "layer_band_gap_with_spin_orbit_eV": 0.0, "layer_ionisation_energy_eV": 4.9, "layer_electron_affinity_eV": 4.77, "layer_magnetic_order": "none", "layer_thickness_between_outermost_nuclei_Å": 11.3, "layer_strain_when_freed_percent": -0.2, "layer_spacing_in_the_crystal_Å": 14.41, "shortest_contact_between_layers_Å": 3.48}, "structure": {"free_layer": {"layer_group_in_its_standard_setting": "p4/nmm", "cell": {"a": 4.065, "b": 4.065, "gamma": 90.0}, "columns": ["element", "x", "y", "height_Å"], "atoms": [["La", 0.5, 0.5, -1.24], ["La", 0.0, 0.0, 1.24], ["Sb", 0.0, 0.0, -5.287], ["Sb", 0.5, 0.5, 5.287], ["O", 0.0, 0.5, 0.0], ["O", 0.5, 0.0, 0.0], ["Se", 0.5, 0.5, -5.651], ["Se", 0.0, 0.0, -2.77], ["Se", 0.5, 0.5, 2.77], ["Se", 0.0, 0.0, 5.651]], "relaxed_in": "r²SCAN+rVV10"}, "bulk_crystal": {"origin_choice": 2, "cell": {"a": 4.074, "c": 14.41}, "sites": [["La", "2c", 0.25, 0.25, 0.0857], ["Sb", "2c", 0.25, 0.25, 0.632], ["O", "2a", 0.75, 0.25, 0], ["Se", "2c", 0.25, 0.25, 0.3903], ["Se", "2c", 0.25, 0.25, 0.8077]], "relaxed_in": "r²SCAN+rVV10", "starting_structure": "a calculated one, made by putting other elements into a structure from the Materials Project or the Crystallography Open Database and relaxing it with the learned potential PET-OMat"}}, "ground_state": {"method": "r²SCAN+rVV10", "program": "dft", "energy_above_hull_meV_per_atom": 0, "magnetic_order": "none"}, "notes_on_the_results": {"notes": ["Where the edges lie is less sure than the gap, since other valleys may come close.", "In HSE06, by the DFT code, at the same positions and without spin–orbit coupling, the layer's gap isn't known, since those runs gave no result. The crystal's gap in HSE06 is 0.15 eV.", "In the DFT code's r²SCAN+rVV10, the layer's gap is none, or under 0.05 eV, with spin–orbit coupling and 0.13 eV without. The coupling may have inverted the bands, which wasn't tested.", "The shortest contact between the crystal's layers is Sb–Se, which may be partly a chemical bond, unlike those in the van der Waals crystals of our tests.", "The remaining notes are on the crystal's structure and ground state.", "The ground state's bands, in r²SCAN+rVV10, touch or overlap only slightly, and that functional can close a real gap."]}, "run_times": {"this_property": ["r²SCAN+rVV10 single point, 8 runs (10 atoms): from 13 s (196 k-points, spin-polarised, cell with vacuum) to 31 s (980 k-points) on 16 vCPUs (AMD EPYC), summing to 2.8 min.", "r²SCAN+rVV10 single point, 3 runs (10 atoms, cell with vacuum): from 10 s (36 k-points) to 26 s (196 k-points) on 4 vCPUs (AMD EPYC), summing to 50 s.", "r²SCAN+rVV10 relaxation in a fixed cell, 3 runs (10 atoms, 196 k-points, cell with vacuum): from 14 s (6 steps) to 17 s (7 steps) on 16 vCPUs (AMD EPYC), summing to 45 s.", "r²SCAN+rVV10 single point with band energies, 6 runs (10 atoms, 64 k-points, cell with vacuum): from 9 s (bands at 38 k-points) to 14 s (bands at 91 k-points) on 16 vCPUs (AMD EPYC), summing to 73 s.", "r²SCAN+rVV10 single point with band energies, 2 runs (10 atoms, 64 k-points, bands at 2 k-points, cell with vacuum): 13 to 14 s each on 4 vCPUs (AMD EPYC).", "HSE06 single point with band energies, 43 runs (10 atoms): from 21 s (50 k-points, bands at 1 k-point) to 38 s (50 k-points, bands at 7 k-points) on 16 vCPUs (AMD EPYC), summing to 21 min.", "HSE06 single point with band energies, 3 runs (10 atoms, 98 k-points): from 38 s (bands at 12 k-points) to 82 s (bands at 11 k-points) on 16 vCPUs, summing to 2.7 min.", "r²SCAN+rVV10+SOC single point with band energies, 2 runs (10 atoms, 36 k-points, cell with vacuum): 12 s (bands at 8 k-points) and 25 s (with a search for the band edges over many further k-points) on 16 vCPUs (AMD EPYC).", "Together these used 7.8 vCPU-hours."]}}